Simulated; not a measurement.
{"property": "core-level binding energies and their shifts (XPS)", "surface": "bare α-Al₂O₃(0001)", "species": "BF3 (boron trifluoride), adsorbed whole. 1 of its F is bonded to 1 Al of the surface; its B is bonded to 1 O of the surface.", "structure_from": "r²SCAN+rVV10 in our DFT code relaxed it, after a search with a learned potential. It's the lowest structure found in which the adsorbate stays whole, and its reactions, which may lead lower, weren't searched for. In that functional it lies at -1.79 eV from the clean slab and the free adsorbate.", "series": ["Core levels after adsorption of compounds of B on bare α-Al₂O₃(0001), changing the ligands", "Core levels after adsorption of the compounds MF3 on bare α-Al₂O₃(0001), changing the central atom M", "Core levels after adsorption of BF3 on bare oxides, changing the oxide", "Core levels after adsorption of BF3 on α-Al₂O₃(0001), changing how the surface is ended"], "slab": "The slab was cut from the bulk crystal, with 4 Al–O₃–Al layers, of which the lowest is held. Its back is bare and relaxed. Here its cell has 56 Al, 84 O, B and 3 F in all, on 1.37 nm², which makes 0.73 of the added species per nm².", "definition": "A binding energy is the energy that takes one electron out of that atom's core shell, with the other electrons relaxed and the nuclei held, as in the main line of an X-ray photoelectron spectrum (XPS). It counts from the clean face's vacuum level, with the substrate's own lines held where they are on the clean face, as spectra are aligned in practice. A measured spectrum counts from the sample's Fermi level, and so lies several eV lower, so it's the distances between the lines here, the substrate's included, that compare with one. A shift is this line less the other, so that a positive one is a higher binding energy. Its initial-state part is the change in the depth of the shell's Kohn–Sham level without a hole, and its final-state part is the rest, which is negative where the hole is better screened. Satellites, multiplets and vibrations are left out.", "method": "Plane-wave PAW DFT in VASP 6.6.1, in r²SCAN, HSE06 and PBEsol, all on that one structure, with a cutoff of 450 eV, real-space projectors, Gaussian smearing of 0.05 eV, the Γ point, and the Coulomb kernel cut off across the vacuum. The PAW files are Al_GW, O, B and F. Each energy is the difference of two self-consistent total energies, with and without the hole (ΔSCF). The hole is spherical and has no spin, and the rest of the core is frozen. The runs have no spin. The electron leaves the slab. Our own classical correction turns the thin slab, with a hole in every cell, into a thick solid with one hole. It treats the hole as a charge in a layered dielectric (after Komsa and Pasquarello, Phys. Rev. Lett. 110, 095505, 2013), whose permittivity is the slab's own answer to a field in r²SCAN. With a hole the bands' fillings are held, with few or no empty bands, so VASP's warnings of too few bands and of their order are expected. The energy is minimised until a step gains under 3 meV, or for at most 16 steps (twice, if those still gain over 30), in PBEsol from the ground state's orbitals, and then in each other functional from the last one's. That aims at the state which grows out of the ground state, though where the hole pulls an empty level down, electrons can drift into it. Charges are Bader's, from critic2, and count the hole's own. They're only a rough guide to a shift, since a hole makes its atom's basin swell, and the border between two atoms of one element moves easily. So a species' gain of Bader electrons overstates what the hole draws from the slab, most of all where its atom is bonded to the surface. A bond here is a distance within about 0.4 Å of the sum of two covalent radii.", "scale": "The calculation gives only differences, so each functional is made to match one measured line of each element, which no shift depends on: B 1s at 199.98 eV in BCl3 gas (as given by Beach, 1985); F 1s at 694.31 eV in HF gas (as given by Beach, 1985); O 1s at 539.9 eV in H2O gas (as given by Ozaki et al., 2016); Al 2p3/2 at 72.7 eV from the Fermi level in aluminium (as given by Preobrajenski et al., 2021), with HSE06 made to match r²SCAN on AlCl3 gas instead. ", "known_errors": "Our lab check was on OH, water and small molecules on oxides, half of them on TiO₂. r²SCAN missed 14 measured shifts between two lines of one element in one sample by 0.30 eV on average, or 11% of their mean size (HSE06 by 0.31 eV and PBEsol by 0.29 eV), and by 1.1 at most, and had the right sign in 14 of the 14 of 0.2 eV or more. It missed 4 distances between lines of unlike elements by 0.34 eV on average, or 0.16% (HSE06 by 0.26 eV and PBEsol by 0.53 eV), and by 0.5 at most. That met our own marks. It had no case like this one, with such a species on this sort of substrate, so these values' errors may be larger. The scale of Al is set in a metallic crystal, and carries over to other materials less well. On such scales r²SCAN's binding energies of gases were off from measurements by -0.1 to +0.1 eV for Sn, -1.2 to -0.3 eV for Ti, -1.1 to -0.3 eV for Cr, +0.3 to +0.4 eV for Fe and +0.2 to +0.9 eV for Co (at most 0.3%), and no other element was tested. A distance between such a line and another element's has that error too, and shifts between like compounds should be surer. On the molecules by which we chose the PAW files, r²SCAN's shifts differed on average from those of all-electron PySCF, whose whole core relaxes, by 0.10 eV for B (3%; 5 molecules; 0.12 eV in the final-state part alone), 0.03 eV for F (3%; 8 molecules; 0.01 eV in the final-state part alone), 0.03 eV for O (2%; 8 molecules; 0.05 eV in the final-state part alone) and 0.15 eV for Al (6%; 6 molecules; 0.09 eV in the final-state part alone). In tests on a few insulators and semiconductors, a line moved by 0.03 eV on average and 0.16 at most with the holes twice as far apart, at the same coverage (21 holes, in PBEsol); by 0.03 eV on average and 0.10 at most with a thicker slab (9 holes, in PBEsol); by 0.01 eV on average and 0.08 at most with a finer k-mesh (15 holes, in PBEsol); by 0.03 eV on average and 0.13 at most with a cutoff of 600 eV and exact projectors (9 holes, in r²SCAN). Between our thin slabs of one compound, the distance of the substrate's own lines from each other varies by up to about 0.4 eV (0.7 in SrTiO₃). No shift of a surface species from a free molecule was checked against measurements, and such a one also has the error of the face's vacuum level. The lines are for this coverage, and include the field of the species in the other cells. In three PBEsol tests outside metals, a quarter of the coverage moved a line by 0.14 to 0.37 eV, or 14 to 27% of the species' change to the vacuum level. A line also depends on its structure: bonds 0.02 Å shorter moved one molecule's Hf 4f by 0.22 eV.", "doubts_on_the_structure": ["It counts as whole, but has 1 B–F bond stretched by over 18%, and so has gone part of the way to a reaction."], "substrate": {"about": "Its own lines are of a hole on one atom near the clean slab's middle, which is only 3 Å under its outermost atoms, moved by their initial-state shifts to the mean of that element's atoms there.", "binding_energy_eV": {"Al 2p3/2": {"r²SCAN": 78.69, "HSE06": 78.57, "PBEsol": 78.47}, "O 1s": {"r²SCAN": 535.34, "HSE06": 535.24, "PBEsol": 535.46}}, "electronic_permittivity_in_the_slab's_middle_in_r²SCAN": 3.2, "change_of_the_vacuum_level_from_the_clean_face's_in_r²SCAN_eV": 0.49}, "lines": [{"line": "B 1s", "atom": "B1", "which_is": "B in BF3, bonded to 3 F, and to O of the surface", "atoms_like_it_with_itself": 1, "bond_lengths_ang": {"F": [1.34, 1.34, 1.63], "surface O": [1.49]}, "height_over_the_clean_face's_outermost_heavy_atom_ang": 1.6, "binding_energy_eV": {"r²SCAN": 199.68, "HSE06": 199.59, "PBEsol": 199.56}, "shifts": [{"from": "free BF3's B bonded to 3 F", "eV": {"r²SCAN": -3.23, "HSE06": -3.27, "PBEsol": -3.18}, "initial-state_part_in_r²SCAN_eV": -1.07, "final-state_part_in_r²SCAN_eV": -2.16}], "in_r²SCAN": {"bader_charge_without_and_with_the_hole_e": [2.44, 2.23], "species'_gain_of_bader_electrons_with_the_hole": 0.49, "correction_for_the_hole's_images_already_included_eV": 2.38}}, {"line": "F 1s", "atom": "F2", "which_is": "F in BF3, bonded to B, and to Al of the surface", "atoms_like_it_with_itself": 1, "bond_lengths_ang": {"B": [1.63], "surface Al": [1.76]}, "height_over_the_clean_face's_outermost_heavy_atom_ang": 2.1, "binding_energy_eV": {"r²SCAN": 691.98, "HSE06": 691.89, "PBEsol": 691.95}, "shifts": [{"from": "free BF3's F bonded to B", "eV": {"r²SCAN": -2.83, "HSE06": -2.92, "PBEsol": -2.84}, "initial-state_part_in_r²SCAN_eV": -0.93, "final-state_part_in_r²SCAN_eV": -1.9}], "in_r²SCAN": {"bader_charge_without_and_with_the_hole_e": [-0.85, -0.03], "species'_gain_of_bader_electrons_with_the_hole": 0.14, "correction_for_the_hole's_images_already_included_eV": 2.41}}, {"line": "F 1s", "atom": "F3", "which_is": "F in BF3, bonded to B", "atoms_like_it_with_itself": 2, "bond_lengths_ang": {"B": [1.34]}, "height_over_the_clean_face's_outermost_heavy_atom_ang": 2.1, "binding_energy_eV": {"r²SCAN": 691.35, "HSE06": 691.29, "PBEsol": 691.33}, "shifts": [{"from": "free BF3's F bonded to B", "eV": {"r²SCAN": -3.45, "HSE06": -3.52, "PBEsol": -3.45}, "initial-state_part_in_r²SCAN_eV": -1.99, "final-state_part_in_r²SCAN_eV": -1.46}], "in_r²SCAN": {"bader_charge_without_and_with_the_hole_e": [-0.84, -0.01], "species'_gain_of_bader_electrons_with_the_hole": 0.12, "range_of_the_like_atoms'_initial-state_shifts_from_this_one_eV": [0.0, 0.1], "correction_for_the_hole's_images_already_included_eV": 2.45}}, {"line": "O 1s", "atom": "O4", "which_is": "surface O bonded to 3 Al, and to B of the species", "atoms_like_it_with_itself": 1, "bond_lengths_ang": {"Al": [1.83, 1.92, 2.2], "species B": [1.49]}, "height_over_the_clean_face's_outermost_heavy_atom_ang": 0.1, "binding_energy_eV": {"r²SCAN": 537.27, "HSE06": 537.22, "PBEsol": 537.32}, "shifts": [{"from": "the substrate's own line", "eV": {"r²SCAN": 1.93, "HSE06": 1.98, "PBEsol": 1.85}, "initial-state_part_in_r²SCAN_eV": 1.38, "final-state_part_in_r²SCAN_eV": 0.55}], "in_r²SCAN": {"bader_charge_without_and_with_the_hole_e": [-1.66, -0.95], "correction_for_the_hole's_images_already_included_eV": 2.22}}, {"line": "Al 2p3/2", "atom": "Al5", "which_is": "surface Al bonded to 3 O, and to F of the species", "atoms_like_it_with_itself": 1, "bond_lengths_ang": {"O": [1.69, 1.69, 1.83], "species F": [1.76]}, "height_over_the_clean_face's_outermost_heavy_atom_ang": 0.4, "binding_energy_eV": {"r²SCAN": 79.26, "HSE06": 79.2, "PBEsol": 79.11}, "shifts": [{"from": "the substrate's own line", "eV": {"r²SCAN": 0.56, "HSE06": 0.63, "PBEsol": 0.63}, "initial-state_part_in_r²SCAN_eV": -0.02, "final-state_part_in_r²SCAN_eV": 0.58}], "in_r²SCAN": {"bader_charge_without_and_with_the_hole_e": [2.48, 2.99], "correction_for_the_hole's_images_already_included_eV": 2.2}}], "agreement_of_the_functionals": {"shifts_whose_sign_they_agree_on": 5, "shifts_whose_sign_they_disagree_on": 0, "their_mean_span": "0.09 eV, or 4% of the shifts' mean size"}, "clean_face's_top_atoms'_binding_energies_in_r²SCAN_eV": ["Al bonded to 3 O, 0.0 Å deep: 79.04", "O bonded to 3 Al, 0.1 Å deep: 535.48", "Al bonded to 6 O, 1.0 Å deep: 78.19", "Al bonded to 6 O, 1.3 Å deep: 78.65"], "structure": {"about": "In Å, with z along the outward normal. The atoms with lines are numbered, and the rest of the species and the slab's nearest atoms follow.", "cell_ang": [[12.576, 0.0, 0.0], [-6.288, 10.891, 0.0], [0.0, 0.0, 19.0]], "atoms": ["B1 0.00 0.00 0.00", "F2 0.21 -1.55 0.47", "F3 1.07 0.64 0.50", "O4 -0.03 -0.29 -1.46", "Al5 0.29 -2.07 -1.21", "F -1.17 0.38 0.53", "O 1.83 -2.50 -1.76", "O -1.01 -3.00 -1.75", "Al -1.53 0.15 -2.59", "Al 1.24 0.71 -2.95", "O 0.94 2.15 -1.78", "O 2.56 0.14 -1.77", "O -2.64 -0.95 -1.72", "O -1.90 1.69 -1.76", "O -0.38 1.11 -3.84", "O -1.20 -1.27 -3.83", "O 1.57 -0.90 -3.87", "Al -0.62 -4.51 -2.61", "O 0.90 -4.92 -1.73", "O 0.50 -3.56 -3.90", "Al 2.95 -1.40 -2.60", "Al 2.07 -3.98 -2.89", "Al -0.62 2.78 -1.60", "Al -2.40 -2.44 -2.86", "Al 3.86 1.19 -1.54", "Al 0.29 -1.92 -4.74"]}, "run_times": ["the ground state of a slab in VASP, in PBEsol and then r²SCAN and then HSE06, with its answer to a field (144 atoms): 2,167 s on 16 vCPUs (Intel Xeon).", "a core hole of a slab in VASP, in PBEsol and then r²SCAN and then HSE06, 5 runs (144 atoms): 624 to 1,781 s each on 16 vCPUs (AMD EPYC)."]}